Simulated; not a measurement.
{"formula": "Ba2Cu(AsO4)2", "space_group": "P-1", "property": "orbital make-up of the electronic states", "method": {"name": "r²SCAN+U (U = 3 eV on Cu), with Löwdin's projections of the states", "program": "our DFT code", "known_error": "In our tests on eleven compounds of Cr to Ni, VASP's U, which acts on other orbitals than our DFT code's, gave the d states 1 to 9 points more of the valence edge, in one made the lowest empty state another band's, and moved the d states' centre up by up to 0.4 eV and the anion's p down by up to 0.6 in the five where those were compared, while another choice of orbitals often changes a share by 10 to 60% of itself."}, "notes": ["Our DFT code projects the states on free atoms' orbitals, made orthogonal by Löwdin's method, and our own script averages over energy, so counts and shares are approximate.", "A shell's centre is the mean energy of the middle 80% of its filled states, over all its element's atoms, and its marks are the means around their 10% and 90% points. Its count includes its share of the bonds, so a formally empty shell has one too.", "What a shell has below the lowest energy that is counted, as in the 2s bands of N, O and F, is left out, so its count can be short.", "Energies are from the valence-band top, and states are counted down to −12 eV, or −17 for Ba 5p and As 4s. A shell may have gaps between its marks, so its centre is a mean and needn't be a level. Weight in a distant band can pull a mark far out, and the centre too.", "The U lowers the filled states of the shell that it acts on and raises the empty ones, so these figures depend on its size.", "The shares of the highest filled and the lowest empty state are means over any states that are degenerate with them. Those within 0.3 eV can differ, since a flatter band nearby can outweigh that state.", "The rest of the states lies in shells that aren't named, such as most elements' outer s, or in no orbital, as between the atoms. Most metals' empty p shells aren't projected on, so their neighbours' counts and shares take in part of that weight.", "The empty d shell of Ba is projected on for the shares, and not for the counts.", "The d shell of Ba is wide enough to take in part of the neighbours' states, so its weight in the filled states can be too high.", "These states are calculated without spin–orbit coupling, which would split Ba 5p.", "The remaining notes are on the crystal's structure and ground state.", "In our tests on ten oxides and oxychlorides of divalent Cu, the gap in r²SCAN with a U missed measured ones by 0.4 eV on average, and was from 1.0 too narrow to 0.4 too wide.", "r²SCAN+U can choose the wrong magnetic order, or give one to a crystal that really has none."], "caution": "The crystal's structure or ground state is in some doubt; see the notes after the results.", "structure": {"cell": {"a": 4.968, "b": 5.537, "c": 7.527, "alpha": 77.66, "beta": 81.15, "gamma": 82.77}, "sites": [["Ba", "2i", 0.2036, 0.4874, 0.6986], ["Cu", "1a", 0, 0, 0], ["As", "2i", 0.3715, 0.0806, 0.2475], ["O", "2i", 0.2124, 0.2344, 0.0611], ["O", "2i", 0.2912, 0.2641, 0.4024], ["O", "2i", 0.2818, 0.9193, 0.8068], ["O", "2i", 0.2812, 0.7895, 0.3085]], "relaxed_in": "r²SCAN+U (U = 3 eV on Cu)", "starting_structure": "a calculated one from the Open Quantum Materials Database"}, "values": {"filled_shells": {"Ba 5p": {"electrons_per_atom": 5.9, "centre_eV": -10.53, "lower_mark_eV": -10.8, "upper_mark_eV": -9.4}, "Cu 3d": {"electrons_per_atom": 9.2, "centre_eV": -3.39, "lower_mark_eV": -5.4, "upper_mark_eV": -1.5}, "As 4s": {"electrons_per_atom": 0.5, "centre_eV": -8.14, "lower_mark_eV": -9.0, "upper_mark_eV": -6.7}, "As 4p": {"electrons_per_atom": 1.2, "centre_eV": -4.47, "lower_mark_eV": -5.7, "upper_mark_eV": -2.5}, "O 2p": {"electrons_per_atom": 5.1, "centre_eV": -2.27, "lower_mark_eV": -5.8, "upper_mark_eV": -0.7}}, "shares_within_0.3_eV_of_the_valence_band_top_percent": {"O 2p": 78, "Cu 3d": 17, "Ba 5d": 1, "the rest": 3}, "shares_within_0.3_eV_of_the_conduction_band_bottom_percent": {"Cu 3d": 63, "O 2p": 28, "As 4p": 1, "Ba 5d": 1, "As 4s": 1, "the rest": 6}, "shares_of_the_highest_filled_state_percent": {"O 2p": 79, "Cu 3d": 17, "Ba 5d": 1, "the rest": 3}, "shares_of_the_lowest_empty_state_percent": {"Cu 3d": 63, "O 2p": 28, "Ba 5d": 2, "As 4p": 1, "As 4s": 1, "the rest": 6}}, "ground_state": {"method": "r²SCAN+U", "program": "our DFT code", "energy_above_hull_meV_per_atom": 31, "magnetic_order": "antiferromagnetic", "kind_of_order_is_decided_in_this_method": false}, "notes_on_the_results": {"notes": ["The highest energy at which Ba 5p holds most of the states is −10.24 eV, and the next band begins 1.65 eV above that.", "The remaining notes are on the crystal's structure and ground state.", "The magnetic order is undecided, since the lowest states are too close to rank with confidence.", "The gap depends on the order: in r²SCAN+U and on the same k-points, another state, with a net moment of 1.0 μB per formula unit, has a gap that is 0.14 eV narrower.", "The electrons with a U may settle in several states, and this is the lowest that a search found in this cell."]}, "run_times": {"this_property": ["Our DFT code, r²SCAN+U single point with density of states, 2 runs (26 atoms, 60 k-points, 616-point k-mesh for the density of states, spin-polarised): 1.9 to 3.0 min each on 16 vCPUs.", "Of these, the runs added for the analysis of the shells (methods run: r²SCAN+U) used 49 vCPU-minutes.", "Of these, the runs added for the analysis of the band edges (methods run: r²SCAN+U) used 30 vCPU-minutes.", "A calculation may also rest on runs that weren't added for it."]}}